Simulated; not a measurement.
{"formula": "Na3GaF6", "space_group": "P2_1/c", "property": "spin–orbit splittings at the band edges", "method": {"name": "r²SCAN with spin–orbit coupling", "program": "dft", "known_error": "In our tests on 11 semiconductors with no atom heavier than tellurium, r²SCAN's split-off energies were typically 5% under the measured ones (in Carrier and Wei, arXiv:cond-mat/0403409), while its gaps are usually too narrow, and its spin splittings have had only one test against measurement (Sakano et al., arXiv:1205.3005)."}, "notes": ["The bands, and so the gap, were made self-consistent with spin–orbit coupling, with no atom moved.", "The crystal has an inversion, which with time reversal keeps every level twofold, so no band's spins are split.", "Coordinates of k are in the reciprocal axes of the conventional cell.", "The remaining notes are on the crystal's structure and ground state.", "The gap of a halide in r²SCAN is typically 25 to 35% too narrow, by our tests."], "structure": {"cell": {"a": 5.418, "b": 5.68, "c": 9.478, "beta": 124.32}, "sites": [["Na", "2a", 0, 0, 0], ["Na", "4e", 0.2255, 0.0613, 0.7449], ["Ga", "2d", 0.5, 0, 0.5], ["F", "4e", 0.1636, 0.1774, 0.4479], ["F", "4e", 0.2608, 0.7232, 0.4281], ["F", "4e", 0.3928, 0.0547, 0.2745]], "relaxed_in": "r²SCAN", "starting_structure": "a calculated one from the Open Quantum Materials Database"}, "values": {"r²SCAN_gap_without_the_coupling_eV": 7.16, "r²SCAN_gap_with_the_coupling_eV": 7.15, "valence_top_at": "zone-boundary point k = (0.5, 0, 0)", "conduction_bottom_at": "Γ", "valence_spin_splitting_meV": 0, "valence_spin_splitting_coefficient_α_eV_Å": 0, "conduction_spin_splitting_meV": 0, "conduction_spin_splitting_coefficient_α_eV_Å": 0}, "ground_state": {"method": "r²SCAN", "program": "dft", "energy_above_hull_meV_per_atom": 0, "magnetic_order": "none"}, "notes_on_the_results": {"notes": ["Without the coupling, neither edge is a threefold level that lies clear of the other bands, so no split-off energy is given."]}, "run_times": {"this_property": ["r²SCAN+SOC single point with band energies (20 atoms, 36 k-points, with a search for the band edges over many further k-points): 16 s on 16 vCPUs (AMD EPYC)."]}}